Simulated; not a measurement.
{"formula": "Ag3BiCd2O6", "space_group": "C2/m", "property": "surface energy and work function", "of": {"face": "(1 1 0)", "termination": "half a plane of Ag, with O at 0.63 Å beneath it as cut"}, "method": {"name": "r²SCAN on a slab", "program": "dft", "known_error": "In our r²SCAN tests, work functions were 0.2 eV too low on average and up to 0.7 (37 faces of 16 crystals), and five elements' mean surface energies within 21% of measurement; compounds' are untested."}, "notes": ["The surface stress is rough: in our test on one face of a metal, it went from 0.8 to 1.9 N/m with the mesh and the thickness.", "The cut leaves half of one plane on each side, and a face that ends in a whole plane can have very different values.", "The cut breaks 10.3 Cd–O (2.31 Å) and 2.6 Ag–O (2.07 Å) bonds per nm², for the two new faces together.", "The slab is bare and stoichiometric. A learned potential (PET-OMat) chose its cut and starting positions, from which r²SCAN relaxed it. A reconstruction may have been missed, and no other thickness was tried.", "The values leave out spin–orbit coupling.", "The remaining notes are on the crystal's structure and ground state.", "r²SCAN puts Cu's and Ag's filled d levels too high, so such a compound's gap is typically 0.8 to 1.5 eV too narrow, and can close."], "caution": "Some of these results are doubtful; see the notes after them.", "values": {"surface_energy_J_per_m2": 0.83, "work_function_eV": 5.37, "tensile_surface_stress_averaged_over_directions_N_per_m": 0.5, "outer_atoms_move_out_from_slab_middle_A": {"Ag": -1.09}}, "structure": {"cell": {"a": 5.834, "b": 10.142, "c": 6.689, "beta": 107.87}, "sites": [["Ag", "2a", 0, 0, 0], ["Ag", "4g", 0, 0.3494, 0], ["Bi", "2d", 0, 0.5, 0.5], ["Cd", "4h", 0, 0.1669, 0.5], ["O", "4i", 0.1289, 0, 0.3252], ["O", "8j", 0.0926, 0.3454, 0.325]], "relaxed_in": "r²SCAN", "starting_structure": "a guess, made by putting other elements into another crystal's structure, and relaxing or resizing it with learned potentials", "slab": {"atoms": 72, "thickness_A": 14.6, "surface_cell": {"a": 6.69, "b": 11.7, "gamma": 81.2}}}, "ground_state": {"method": "r²SCAN", "program": "dft", "energy_above_hull_meV_per_atom": 0, "magnetic_order": "none"}, "notes_on_the_results": {"notes": ["Relaxing moves Ag atoms by up to 1.2 Å, so the values are of a face that has rearranged, and may no longer end as it was cut.", "The slab has a gap of 0.17 eV, at whose middle the Fermi level is taken.", "Another cut of this face gives 0.88 J/m², as the mean of its two sides."]}, "run_times": {"this_property": ["The learned potential PET-OMat, first guess at the structure, which DFT may not use (12 atoms): 8 s on 4 vCPUs (Intel Xeon).", "The learned potential PET-OMat, screening and relaxations of candidate slabs, 3 runs (at most 112 atoms): from 2.4 min (1 face) to 8.1 min (14 faces) on 16 vCPUs, summing to 13 min.", "r²SCAN relaxation in a fixed cell, 4 runs (cell with vacuum): from 58 s to 2.5 min (both of those: 36 atoms, 42 k-points, 5 steps) on 16 vCPUs (AMD EPYC), summing to 8.2 min.", "r²SCAN single point, 8 runs: from 46 s (12 atoms, 1,170 k-points) to 2.7 min (36 atoms, 90 k-points, cell with vacuum) on 16 vCPUs (AMD EPYC), summing to 13 min.", "r²SCAN single point with band energies, 2 runs (cell with vacuum): 88 s (36 atoms, 90 k-points, bands at 29 k-points) and 3.6 min (72 atoms, 45 k-points, bands at 17 k-points) on 16 vCPUs (AMD EPYC).", "Together these used 10 vCPU-hours.", "These runs were for 4 cuts of its faces together."]}}